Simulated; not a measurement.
{"formula": "HfNb5C6", "space_group": "C2/m", "property": "orbital make-up of the electronic states", "method": {"name": "r²SCAN, with Löwdin's projections of the states", "program": "our DFT code", "known_error": "In our tests on 61 crystals, our DFT code and VASP agreed within 0.05 eV on a centre and 1 point on a share nine times in ten, but another choice of orbitals often changes a share by 10 to 60% of itself, and typically moves a centre by 0.1 eV, or by 0.3 for an early metal's d and 0.7 for a metal's p."}, "notes": ["Our DFT code projects the states on free atoms' orbitals, made orthogonal by Löwdin's method, and our own script averages over energy, so counts and shares are approximate.", "A shell's centre is the mean energy of the middle 80% of its filled states, over all its element's atoms, and its marks are the means around their 10% and 90% points. Its count includes its share of the bonds, so a formally empty shell has one too.", "Energies are from the Fermi level, and states are counted down to −17 eV. A shell may have gaps between its marks, so its centre is a mean and needn't be a level. Weight in a distant band can pull a mark far out, and the centre too.", "Densities of states are of both spins, and are converged to about 5%, except beside narrow peaks and in dips. Those at the Fermi level are averaged over about 0.1 eV, so beside a steep edge they take in its tail.", "The rest of the states lies in shells that aren't named, such as most elements' outer s, or in no orbital, as between the atoms. Most metals' empty p shells aren't projected on, so their neighbours' counts and shares take in part of that weight.", "These states are calculated without spin–orbit coupling, which would split Hf 5d."], "values": {"filled_shells": {"Hf 5d": {"electrons_per_atom": 2.9, "centre_eV": null, "lower_mark_eV": null, "upper_mark_eV": -1.9}, "Nb 4d": {"electrons_per_atom": 3.8, "centre_eV": null, "lower_mark_eV": null, "upper_mark_eV": -1.1}, "C 2p": {"electrons_per_atom": 3.3, "centre_eV": -4.33, "lower_mark_eV": -6.2, "upper_mark_eV": -1.8}}, "states_at_the_fermi_level_per_eV_per_atom": 0.33, "mean_states_per_eV_per_atom_in_ranges_from_the_fermi_level": {"−1.5 to 0 eV": 0.26, "−0.3 to 0 eV": 0.32, "0 to 0.3 eV": 0.32, "0 to 1.5 eV": 0.43}, "shares_at_the_fermi_level_percent": {"Nb 4d": 65, "C 2p": 25, "Hf 5d": 6, "the rest": 4}, "states_at_the_fermi_level_per_eV_per_atom_of_its_element": {"Hf 5d": 0.23, "Nb 4d": 0.52, "C 2p": 0.17}}, "structure": {"cell": {"a": 5.517, "b": 9.556, "c": 5.519, "beta": 109.46}, "sites": [["Hf", "2a", 0, 0, 0], ["Nb", "2d", 0, 0.5, 0.5], ["Nb", "4g", 0, 0.3333, 0], ["Nb", "4h", 0, 0.1663, 0.5], ["C", "4i", 0.2522, 0, 0.7504], ["C", "8j", 0.2481, 0.3324, 0.7469]], "relaxed_in": "r²SCAN", "starting_structure": "a calculated one from the Alexandria database"}, "ground_state": {"method": "r²SCAN", "program": "our DFT code", "energy_above_hull_meV_per_atom": 3, "magnetic_order": "none"}, "notes_on_the_results": {"notes": ["Part of Hf 5d lies far down, among the s bands, which pull its lower mark down to −11.8 eV, and can pull its centre too, which comes out at −5.05 eV, so neither is given as a value.", "Part of Nb 4d lies far down, among the s bands, which pull its lower mark down to −10.2 eV, and can pull its centre too, which comes out at −4.57 eV, so neither is given as a value.", "Within 1.5 eV of the Fermi level the density of states, per eV and atom and averaged over about 0.1 eV, is highest (0.59) at the upper end of that range. Within 1.5 eV of the Fermi level it is lowest (0.15) at the lower end of that range."]}, "run_times": {"this_property": ["Our DFT code, r²SCAN single point with density of states (12 atoms, 448 k-points, 2,925-point k-mesh for the density of states): 34 s on 16 vCPUs (AMD EPYC)."]}}